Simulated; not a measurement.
{"series": "Ni adatoms on monolayer WSe₂, under strain", "what_changes": "the biaxial strain", "about": "These values are gathered from the members' own records, and the series may have further members that aren't given here. A pair of members is compared in the methods that have both. The methods disagree on it if two put it in opposite orders, each by more than any stated margin, and it's otherwise too close to tell if one is within that margin. Signs are counted likewise. A percentage is null where the mean size is within the margin. Agreement between methods doesn't show that they're right.", "quantities": [{"quantity": "barrier for hopping, in the easiest direction, in eV", "methods_and_checks": ["Plane-wave PAW in the DFT code. Sites and paths were searched on a learned potential that was corrected to each member's first method, and were converged in every semilocal one, while any hybrid's values are single points. A barrier for hopping is the highest saddle on the lowest route that was found from the adatom's lowest site to a copy of it, less that site's energy. On flat faces, mostly of metals, r²SCAN+rVV10's barriers have a median error of 26% against 87 measurements, which misses our mark of 20%. Only 9 of them weren't on metals."], "members": [{"member": "no strain", "note": "Its own record lists a doubt.", "r²SCAN+rVV10": 1.064, "rev-vdW-DF2": 0.951, "PBEsol": 1.04, "HSE06": 0.966}, {"member": "1.5% of biaxial tension", "note": "Its own record lists a doubt, and the adatom is only metastable on the surface. A rearranged structure has an adsorption energy of -2.79 eV in r²SCAN+rVV10.", "r²SCAN+rVV10": 1.035, "rev-vdW-DF2": 0.928, "PBEsol": 1.006, "HSE06": 0.946}, {"member": "3% of biaxial tension", "note": "Its own record lists a doubt, and the adatom is only metastable on the surface. A rearranged structure has an adsorption energy of -3.15 eV in r²SCAN+rVV10.", "r²SCAN+rVV10": 0.994, "rev-vdW-DF2": 0.893, "PBEsol": 0.963, "HSE06": 0.915}], "agreement": {"margin": 0.02, "all methods": {"on_each_member's_sign": {"agree": 3, "disagree": 0}, "on_each_pair's_order": {"agree": 2, "disagree": 0, "too_close_to_tell": 1}}, "rev-vdW-DF2 against r²SCAN+rVV10": {"on_each_member's_sign": {"agree": 3, "disagree": 0}, "on_each_pair's_order": {"agree": 3, "disagree": 0}, "mean_difference": -0.107, "mean_absolute_difference_as_percent_of_the_mean_size": 10.4, "mean_absolute_difference_in_changes_between_members_as_percent_of_their_mean_size": 17.1}, "PBEsol against r²SCAN+rVV10": {"on_each_member's_sign": {"agree": 3, "disagree": 0}, "on_each_pair's_order": {"agree": 3, "disagree": 0}, "mean_difference": -0.028, "mean_absolute_difference_as_percent_of_the_mean_size": 2.7, "mean_absolute_difference_in_changes_between_members_as_percent_of_their_mean_size": 10.0}, "HSE06 against r²SCAN+rVV10": {"on_each_member's_sign": {"agree": 3, "disagree": 0}, "on_each_pair's_order": {"agree": 2, "disagree": 0, "too_close_to_tell": 1}, "mean_difference": -0.0887, "mean_absolute_difference_as_percent_of_the_mean_size": 8.6, "mean_absolute_difference_in_changes_between_members_as_percent_of_their_mean_size": 27.1}}}, {"quantity": "adsorption energy, in eV", "methods_and_checks": ["Plane-wave PAW in the DFT code. Sites and paths were searched on a learned potential that was corrected to each member's first method, and were converged in every semilocal one, while any hybrid's values are single points. An adsorption energy is from the clean slab and the free atom, and is negative where the atom binds. Against 26 measured adsorption energies of metal atoms, nearly all on metals, r²SCAN+rVV10's median error is 26% (0.53 eV; always guessing the measured median gives 15%), and it binds too strongly in 21. That misses our mark of 10%."], "members": [{"member": "no strain", "note": "Its own record lists a doubt.", "r²SCAN+rVV10": -2.591, "rev-vdW-DF2": -2.789, "PBEsol": -3.388, "HSE06+D3(BJ)": -1.924}, {"member": "1.5% of biaxial tension", "note": "Its own record lists a doubt, and the adatom is only metastable on the surface. A rearranged structure has an adsorption energy of -2.79 eV in r²SCAN+rVV10.", "r²SCAN+rVV10": -2.67, "rev-vdW-DF2": -2.866, "PBEsol": -3.464, "HSE06+D3(BJ)": -1.99}, {"member": "3% of biaxial tension", "note": "Its own record lists a doubt, and the adatom is only metastable on the surface. A rearranged structure has an adsorption energy of -3.15 eV in r²SCAN+rVV10.", "r²SCAN+rVV10": -2.746, "rev-vdW-DF2": -2.94, "PBEsol": -3.535, "HSE06+D3(BJ)": -2.049}], "agreement": {"margin": 0.02, "all methods": {"on_each_member's_sign": {"agree": 3, "disagree": 0}, "on_each_pair's_order": {"agree": 3, "disagree": 0}}, "rev-vdW-DF2 against r²SCAN+rVV10": {"on_each_member's_sign": {"agree": 3, "disagree": 0}, "on_each_pair's_order": {"agree": 3, "disagree": 0}, "mean_difference": -0.196, "mean_absolute_difference_as_percent_of_the_mean_size": 7.3, "mean_absolute_difference_in_changes_between_members_as_percent_of_their_mean_size": 2.6}, "PBEsol against r²SCAN+rVV10": {"on_each_member's_sign": {"agree": 3, "disagree": 0}, "on_each_pair's_order": {"agree": 3, "disagree": 0}, "mean_difference": -0.793, "mean_absolute_difference_as_percent_of_the_mean_size": 29.7, "mean_absolute_difference_in_changes_between_members_as_percent_of_their_mean_size": 5.2}, "HSE06+D3(BJ) against r²SCAN+rVV10": {"on_each_member's_sign": {"agree": 3, "disagree": 0}, "on_each_pair's_order": {"agree": 3, "disagree": 0}, "mean_difference": 0.681, "mean_absolute_difference_as_percent_of_the_mean_size": 25.5, "mean_absolute_difference_in_changes_between_members_as_percent_of_their_mean_size": 19.4}}}]}